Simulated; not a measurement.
{"formula": "NbVNi2", "space_group": "P4/mmm", "property": "Bader charges", "method": {"name": "r²SCAN, with Bader's analysis of the density", "program": "our DFT code", "known_error": "In our tests on over 100 crystals, our DFT code's and VASP's mean charges of an element differed by 0.01 e in the median, and by about 0.3 e at most, in perchlorates, where our DFT code's match a calculation with all the electrons."}, "notes": ["A Bader charge is not an oxidation state: in a salt it's usually smaller, and in an alloy it also counts how the atoms share the space.", "Our own script averages the atoms' charges, and gives any maximum of the density on a bond between two like atoms of a non-metal or metalloid to those atoms.", "Electrons between the atoms, as in an electride, count as an atom's unless the density has a maximum there."], "values": {"mean_charges_e": {"Nb": 0.76, "V": 0.78, "Ni": -0.77}, "mean_basin_volumes_Å3": {"Nb": 13.7, "V": 10.4, "Ni": 13.5}}, "structure": {"cell": {"a": 3.68, "c": 3.788}, "sites": [["Nb", "1a", 0, 0, 0], ["V", "1c", 0.5, 0.5, 0], ["Ni", "2e", 0, 0.5, 0.5]], "relaxed_in": "r²SCAN", "starting_structure": "a calculated one from the Alexandria database"}, "ground_state": {"method": "r²SCAN", "program": "our DFT code", "energy_above_hull_meV_per_atom": 89, "magnetic_order": "none"}, "run_times": {"this_property": ["Our DFT code, r²SCAN single point with Bader charges (4 atoms, 3,888 k-points): 36 s on 4 vCPUs (Intel Xeon)."]}}